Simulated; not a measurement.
{"formula": "LaPt2Si2", "space_group": "P4/nmm", "property": "relaxed structure and formation energy", "method": {"name": "r²SCAN", "program": "our DFT code", "known_error": "On alloys and other crystals with few anions or none in our tests, it missed measured formation enthalpies by 0.05 eV per atom and volumes by 1.5% on average."}, "notes": ["A learned potential took the relaxation's first steps, and DFT finished it. No distortion of lower symmetry was looked for, except any that an order of spins or orbitals brings, so the crystal may be unstable against one.", "The values with spin–orbit coupling rest on a further run, with no atom moved. All the others leave it out. In our tests on six compounds, our DFT code and VASP differed by 0.01 eV per atom on average in the coupling's effect on the formation energy.", "The hull is built from a list of measured and predicted phases of these elements, in the same method. Most of those were relaxed by a learned potential and then loosely by DFT, which in a few left the potential's cell as it was.", "In our tests the cohesive energies of 22 transition metals missed by 0.4 eV per atom on average, and a compound carries its elements' errors in proportion.", "The states at the Fermi level are averaged over about 0.1 eV.", "A label such as Pt1 counts that element's sites, in the structure's order.", "The formation energy is relative to double hcp La, fcc Pt and diamond Si."], "values": {"formation_energy_eV_per_atom": -1.189, "energy_above_hull_meV_per_atom": 0, "cohesive_energy_eV_per_atom": 6.11, "band_gap_eV": 0.0, "states_at_fermi_level_per_eV_per_atom": 0.49, "unenhanced_sommerfeld_coefficient_mJ_per_K2_per_mol_of_atoms": 1.16, "density_g_per_cm3": 10.62, "volume_Å3_per_atom": 18.3, "magnetic_order": "none", "formation_energy_with_spin_orbit_eV_per_atom": -1.177, "band_gap_with_spin_orbit_eV": 0.0, "states_at_fermi_level_with_spin_orbit_per_eV_per_atom": 0.48, "dimensions_of_bonding": 3, "is_polar": false, "nearest_neighbours_Å": {"Pt–Si": 2.46, "La–Si": 3.22}, "neighbours": {"La": "8 Si (4 at 3.22 and 4 at 3.30 Å) and 8 Pt (4 at 3.28 and 4 at 3.32 Å) [1 more Si at 3.79 Å]", "Pt1": "4 Si at 2.50 Å, 4 Pt at 3.05 Å and 4 La at 3.32 Å", "Pt2": "5 Si (4 at 2.46 and 1 at 2.48 Å) and 4 La at 3.28 Å", "Si1": "4 Pt at 2.46 Å, 4 Si at 3.05 Å and 4 La at 3.22 Å", "Si2": "5 Pt (1 at 2.48 and 4 at 2.50 Å) and 4 La at 3.30 Å [1 more La at 3.79 Å]"}, "lowest_mixture_of_other_formulas": [{"formula": "La2Pt3Si5", "space_group": "Ibam", "share_of_atoms": 0.545, "formation_energy_eV_per_atom": -1.063, "structure_is_by_analogy": true}, {"formula": "La2Pt7Si4", "space_group": "Pnma", "share_of_atoms": 0.236, "formation_energy_eV_per_atom": -1.088, "structure_is_by_analogy": true}, {"formula": "LaPt2Si", "space_group": "Cmcm", "share_of_atoms": 0.218, "formation_energy_eV_per_atom": -1.232, "structure_is_from": "OQMD"}], "energy_above_that_mixture_meV_per_atom": -83}, "measured": ["The measured superconducting critical temperature is 1.77 K, with a charge-density wave that sets in at 122 K (quoted by Landaeta et al., arXiv:2204.07740, 2022).", "Measured: band gap 0 eV (CaBe2Ge2 type, a metal, no gap)."], "structure": {"origin_choice": 2, "cell": {"a": 4.31, "c": 9.849}, "sites": [["La", "2c", 0.25, 0.25, 0.2565], ["Pt", "2a", 0.75, 0.25, 0], ["Pt", "2c", 0.25, 0.25, 0.6197], ["Si", "2b", 0.75, 0.25, 0.5], ["Si", "2c", 0.25, 0.25, 0.8718]], "relaxed_in": "r²SCAN", "before_relaxation": {"source": "a calculated one from the Materials Project", "space_group": "P4/nmm", "origin_choice": 2, "cell": {"a": 4.306, "c": 9.869}, "sites": [["La", "2c", 0.25, 0.25, 0.2561], ["Pt", "2a", 0.75, 0.25, 0], ["Pt", "2c", 0.25, 0.25, 0.6205], ["Si", "2b", 0.75, 0.25, 0.5], ["Si", "2c", 0.25, 0.25, 0.8718]]}}, "notes_on_the_results": {"notes": ["Another structure of this formula, one built by analogy with a form of LaPt₂Ge₂, in space group P2_1/c, lies 1 meV per atom below the crystal, which counts as a tie, and has nearly the same volume.", "The relaxed crystal is itself among the listed phases, one from the Materials Project, and the Materials Project or the COD lists a sample in its space group.", "No lower state came from starting with parallel or opposed spins."]}, "run_times": {"relaxation_and_ground_state": ["Our DFT code, r²SCAN single point, 9 runs (10 atoms): from 4 s (196 k-points, light settings) to 32 s (192 k-points, spin-polarised, light settings) on 4 vCPUs, summing to 1.9 min.", "Our DFT code, r²SCAN single point, 3 runs (20 atoms, spin-polarised, light settings): from 22 s (96 k-points) to 73 s (100 k-points) on 16 vCPUs, summing to 2.1 min.", "Our DFT code, r²SCAN relaxation (10 atoms, 196 k-points, 5 steps): 41 s on 4 vCPUs (Intel Xeon).", "Our DFT code, r²SCAN single point with band energies (10 atoms, 256 k-points, bands at 126 k-points): 9 s on 16 vCPUs (Intel Xeon).", "Our DFT code, r²SCAN single point with density of states (10 atoms, 147 k-points, 1,176-point k-mesh for the density of states): 9 s on 4 vCPUs (AMD EPYC).", "Our DFT code, r²SCAN+SOC single point with density of states (10 atoms, 147 k-points, 1,176-point k-mesh for the density of states): 82 s on 16 vCPUs (Intel Xeon).", "Together these used 69 vCPU-minutes."]}}